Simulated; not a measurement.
{"material": "amorphous Hf₄₄Zr₃₅Y₂₁ oxynitride with 8% N", "nominal_atomic_percent": {"Hf": 15.59, "N": 5.17, "O": 59.4, "Y": 7.44, "Zr": 12.4}, "how_its_cells_were_made": "The learned potential PET-MAD-S 1.6 cooled 6 melts of about 96 atoms (starting temperature 4300 to 4500 K) at 94 to 880 K/ps, with its pressure corrected to DFT's, to 45% of their starting temperature, and then to 300 K in a few ps. VASP, in r²SCAN+rVV10 without spin, then relaxed each glass's atoms and volume at 0 K. Springs kept the hot anions from pairing. So fast a quench leaves more disorder than a real glass has, and the composition may really crystallise or unmix.", "cell": "Number 2 of 6. One cell's values scatter about the glass's.", "atoms_in_the_cell": {"Hf": 15, "N": 5, "O": 57, "Y": 7, "Zr": 12}, "structure": {"method": "A learned potential's quench, last relaxed in r²SCAN+rVV10 by our DFT code.", "cubic_cell_side_angstrom": 10.619, "positions_angstrom": {"Hf": [[3.25, 1.76, 7.67], [8.44, 3.61, 4.45], [8.56, 7.03, 10.46], [0.91, 3.59, 5.99], [7.11, 9.37, 2.55], [9.78, 5.07, 7.97], [3.85, 3.62, 0.39], [3.44, 8.86, 7.49], [0.39, 7.97, 7.44], [5.09, 0.56, 10.37], [10.18, 8.7, 2.57], [1.69, 6.84, 4.0], [0.31, 2.35, 10.02], [3.32, 5.61, 7.17], [10.24, 1.46, 2.51]], "N": [[4.54, 7.14, 7.97], [9.42, 1.28, 9.01], [4.79, 5.34, 5.54], [3.71, 3.56, 2.58], [6.86, 3.43, 5.73]], "O": [[6.72, 0.03, 4.08], [3.65, 7.13, 3.41], [0.39, 0.6, 0.63], [9.17, 6.99, 7.26], [3.94, 10.1, 3.69], [0.01, 3.16, 3.86], [7.92, 8.91, 9.61], [8.51, 1.78, 3.52], [6.92, 1.29, 9.95], [1.35, 1.62, 6.14], [5.74, 9.84, 1.21], [6.99, 6.95, 5.92], [0.37, 7.47, 5.47], [5.63, 4.54, 0.36], [10.18, 6.11, 9.65], [6.7, 3.78, 2.95], [7.19, 0.05, 6.64], [9.69, 4.66, 5.89], [5.25, 1.61, 7.34], [5.19, 1.98, 1.22], [1.45, 9.55, 6.76], [3.26, 5.31, 9.96], [1.79, 1.54, 2.96], [1.87, 4.83, 4.68], [1.53, 8.75, 3.16], [2.69, 8.09, 0.7], [9.29, 1.71, 6.19], [10.53, 9.52, 8.91], [5.04, 4.62, 8.17], [3.94, 10.07, 9.04], [4.46, 1.87, 4.57], [10.41, 10.55, 3.89], [8.07, 5.3, 0.71], [9.46, 9.56, 6.58], [7.11, 6.56, 8.97], [2.8, 3.58, 6.95], [10.28, 6.87, 3.27], [1.64, 5.78, 2.15], [8.06, 7.77, 1.68], [1.99, 7.94, 8.74], [5.26, 8.99, 6.3], [1.68, 3.44, 0.6], [5.25, 7.22, 0.86], [8.59, 8.74, 4.09], [8.82, 10.37, 1.78], [3.9, 2.16, 9.62], [2.96, 7.4, 5.87], [1.17, 5.75, 7.36], [0.28, 3.42, 8.19], [8.02, 4.13, 8.18], [3.46, 0.12, 6.4], [8.16, 5.54, 3.89], [10.39, 8.33, 0.59], [9.55, 2.7, 0.97], [3.38, 0.03, 1.05], [1.59, 1.11, 8.84], [5.97, 7.92, 3.35]], "Y": [[7.3, 3.09, 0.84], [7.49, 2.0, 7.77], [1.85, 9.8, 10.23], [1.9, 10.42, 4.71], [6.67, 6.0, 2.19], [1.53, 6.43, 0.04], [7.32, 8.5, 7.52]], "Zr": [[8.59, 0.14, 5.03], [3.79, 1.32, 2.63], [6.5, 5.13, 7.0], [5.2, 3.7, 4.35], [10.6, 0.53, 7.45], [4.04, 8.6, 2.0], [1.71, 3.89, 2.73], [9.05, 6.92, 5.01], [4.96, 7.34, 5.06], [5.17, 6.26, 9.71], [9.17, 10.32, 10.27], [5.37, 0.35, 5.67]]}}, "density": {"method": "The volume that VASP's r²SCAN+rVV10 gave after the learned potential's quench.", "known_error": "It was 4% from the measured density (root mean square) in 45 oxide glasses and dense films.", "g_per_cm3": 7.46}, "thermal_conductivity": {"method": "Calculated by the harmonic theory of Allen and Feldman, in r²SCAN+rVV10 without spin, by our plane-wave PAW DFT code. That relaxed the cell's atoms again at its volume, to 0.003 eV/Å, and found its force constants by perturbation theory, at 500 eV and Γ. They were interpolated to 4×4×4 wavevectors, with the long-ranged forces of the Born charges. A mode's diffusivity sums its couplings to the others by the heat flux, and we gave that sum's delta function a Gaussian's standard deviation of 1.2 meV, which is four spacings of the lower half of the modes. The modes have Bose–Einstein statistics, and the structure is frozen at every temperature. Anharmonicity, the long free paths of sound waves, any electrons' heat and a film's interfaces are left out.", "known_error": "It usually reads low, and it failed its check on films. For about 55 bulk oxide glasses at room temperature, it gave a median 0.8 of the measured value, and 0.65 to 1.1 for eight in ten. About a quarter of those were measured as diffusivities, which we multiplied by our own heat capacities. For 19 oxide and nitride films the median was 0.8 too, but that range was 0.5 to 1.6, and it predicted the changes between one laboratory's films no better than assuming none. In–Zn and In–Ga–Zn oxides read 0.45 to 0.75, and no oxide of Hf or Zr could be checked. Other temperatures are nearly unchecked, and the cold values can be much lower still, as Si₃N₄'s was at 100 K.", "cautions": ["Some of these results are doubtful; see the notes after them."], "at_300_k_w_per_m_k": 0.905, "along_x_y_and_z_at_300_k_w_per_m_k": [0.9, 0.919, 0.895], "by_temperature_w_per_m_k": {"100 K": 0.434, "150 K": 0.612, "200 K": 0.745, "250 K": 0.839, "300 K": 0.905, "400 K": 0.986, "500 K": 1.03, "600 K": 1.06}, "notes_on_the_results": {"cautions": ["In this cell, the Bragg reflections are near or over our limit for a glass, so there may be some crystalline order."]}}, "dielectric_response": {"method": "Perturbation theory in r²SCAN+rVV10 by our DFT code, on a shifted 2×2×2 mesh, with the ions' part from the harmonic modes at Γ. One soft mode can dominate that part in a cell.", "known_error": "These weren't themselves checked against measurements. In 356 oxide cells both constants were a median 2% above those of a method in VASP, whose static constant erred by about 25% against measured oxides. That one was 1.6 to 1.8 times too high for five of nine films with much La or Zr, and only 0.4 to 0.6 of the four highest measured constants, those of Nb₂O₅, SrTa₂O₆, LaLuO₃ and a bismuth borate.", "electronic_dielectric_constant": 4.76, "static_dielectric_constant": 23.6, "mean_born_charges_e": {"Hf": 5.03, "N": -3.17, "O": -2.56, "Y": 3.99, "Zr": 4.87}}, "notes_on_the_results": {"remarks": ["2 of the 6 melts showed Bragg peaks at first, and ended amorphous only when cooled again, faster."]}, "run_times": ["r²SCAN+rVV10 relaxation, perturbation theory with a field and Allen–Feldman sums in our DFT code (96 atoms): 700 s on 16 vCPUs (AMD EPYC)."]}